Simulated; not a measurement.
{"formula": "Ti2Ru3Si", "space_group": "Cmmm", "property": "band gap", "method": {"name": "HSE06, without phonons or spin–orbit coupling", "program": "dft", "known_error": "In our tests HSE06 closed several narrow gaps, of up to 0.3 eV, and an optical one of 0.75 eV. A zero can also be false where the real crystal has a lower symmetry."}, "values": {"band_gap_eV": 0.0}, "structure": {"cell": {"a": 4.268, "b": 12.826, "c": 5.999}, "sites": [["Ti", "2a", 0, 0, 0], ["Ti", "2d", 0, 0, 0.5], ["Ti", "4i", 0, 0.3325, 0], ["Ru", "4l", 0, 0.5, 0.252], ["Ru", "8n", 0, 0.1692, 0.2581], ["Si", "4j", 0, 0.3377, 0.5]], "relaxed_in": "r²SCAN", "starting_structure": "a calculated one from the Alexandria database"}, "ground_state": {"method": "r²SCAN", "program": "dft", "energy_above_hull_meV_per_atom": 68, "band_gap_eV": 0.0, "magnetic_order": "none"}, "run_times": {"this_property": ["HSE06 single point with band energies (12 atoms, 135 k-points, bands at 3 k-points): 28 s on 16 vCPUs (AMD EPYC)."]}}